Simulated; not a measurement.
{"formula": "CdZn4Se4S", "space_group": "Imm2", "property": "point defect", "of": {"defect": "Se on S's site"}, "method": {"name": "DD-RSH-CAM supercell at one k-point, with the atoms held where r²SCAN left them after a search in PBEsol, and corrected for its size", "program": "VASP 6.6.1, with our DFT code for the band gap and the permittivities, and pydefect 0.10.1 for the correction", "known_error": "This sort of defect wasn't checked systematically, but donors' levels deeper than 0.1 eV were 0.4 eV from measured ones on average, and anion vacancies' 0.2 eV."}, "notes": ["An electron that might trap itself beside it wasn't sought. Only the nearest neighbours are listed, so longer bonds may be left out.", "The remaining notes are on the crystal's structure and ground state.", "The gap in r²SCAN is typically 20 to 30% too narrow, by our tests."], "values": {"host_band_gap_eV": 2.91, "stable_charges": [0], "transition_levels": []}, "structure": {"cell": {"a": 4.03, "b": 20.11, "c": 5.722}, "sites": [["Cd", "2a", 0, 0, 0], ["Zn", "4d", 0, 0.203, 0.0213], ["Zn", "4d", 0, 0.4007, 0.0198], ["Se", "4d", 0, 0.105, 0.2758], ["Se", "4d", 0, 0.3016, 0.2743], ["S", "2b", 0, 0.5, 0.2309]], "relaxed_in": "r²SCAN", "starting_structure": "a calculated one from the Materials Project"}, "ground_state": {"method": "r²SCAN", "program": "our DFT code", "energy_above_hull_meV_per_atom": 13, "magnetic_order": "none"}, "notes_on_the_results": {"notes": ["Charges from +2 to −2 were calculated, in a supercell of 50 atoms whose images lie 9.9 Å apart. There, at one mean-value k-point, away from Γ, VASP relaxed 17 defect structures with PBEsol, and then, with r²SCAN, the best at each charge that the defect held. A relaxation stops, often at its first step in the second functional, once it is predicted to gain under 4 meV more in the first or 8 meV in the second, and that gain is counted. One that runs out of steps may have up to 50 meV left. The size correction (after Kumagai and Oba) uses a static permittivity of 9.5.", "VASP then ran DD-RSH-CAM on two of the defect's structures and on the perfect cell, with the atoms held. Those are the states that were stable in r²SCAN or might become so, and the hybrid hasn't tested any other charge. The valence-band top is the perfect cell's highest level, moved by r²SCAN's step from its k-point to the true top, and the gap of 2.9 eV is DD-RSH-CAM's by our DFT code. DD-RSH-CAM's share of exact exchange falls from 100% at short range to 16% at long range, which is the inverse of the crystal's electronic permittivity, and is half way between at 0.4 Å.", "The defect is neutral at every Fermi level, with no level found in the gap. No positive state was found to be stable in the gap (though the crossing (+2/0) lies only 0.29 eV inside the valence band). No negative state was found to be stable in the gap.", "Counting from the valence-band top, the study from r²SCAN's energies, in HSE06's gap of 2.3 eV, has no level in the gap.", "At a charge of 0, it has 2 Zn at 2.43 Å and 2 Cd at 2.62 Å, where S had 2 Zn at 2.33 Å and 2 Cd at 2.54 Å."]}, "run_times": {"this_property": ["Our DFT code, r²SCAN DFPT permittivity and Born charges with their ground state (10 atoms, 60 k-points, 405-point k-mesh for the density and further k-points of its own for the field's response): 77 s on 16 vCPUs (AMD EPYC).", "Our DFT code, RPA@r²SCAN dielectric matrix at one q-point with its ground state (10 atoms, 9 k-points, 967 empty bands, 150 eV screening cutoff): 58 s on 16 vCPUs (AMD EPYC).", "Our DFT code, DD-RSH-CAM single point (10 atoms, 48 k-points): 68 s on 16 vCPUs (AMD EPYC).", "Our DFT code, r²SCAN single point (10 atoms, 40 k-points): 6 s on 4 vCPUs (AMD EPYC 9R45).", "Our DFT code, HSE06 single point (10 atoms, 48 k-points): 54 s on 16 vCPUs (Intel Xeon).", "Our DFT code, r²SCAN single point with band energies (10 atoms, 100 k-points, bands at 4 k-points): 33 s on 4 vCPUs (Intel Xeon Platinum 8259CL).", "Our DFT code, r²SCAN DFPT Γ-point phonons, permittivity and Born charges with their ground state (10 atoms, 60 k-points, 405-point k-mesh for the density and further k-points of its own for the field's response): 6.5 min on 4 vCPUs (Intel Xeon 6975P-C).", "pydefect, finite-size charge corrections, 16 runs: 2 to 3 s each on 4 vCPUs (AMD EPYC), summing to 37 s.", "Its runs, timed or not, include those on the perfect crystal, and the semilocal search for the defect's structures."]}}